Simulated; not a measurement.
{"formula": "LaRh4Sn", "space_group": "F-43m", "property": "plasma frequency and Fermi velocity", "method": {"name": "r²SCAN", "program": "The DFT code and BoltzTraP2 26.3.1", "known_error": "In our tests on 28 metals, its plasma frequencies missed the measured ones by 13% in the median and were mostly too high, most of all in the magnets Fe and FeSn, at 1.7 and 2.6 times the measured."}, "notes": ["BoltzTraP2 interpolated the bands from 73 irreducible k-points. The sums over the Fermi surface are at 300 K, without spin–orbit coupling. The plasma frequency is Drude's, unscreened. All electrons are taken to have one mean free path λ, which isn't calculated. Correlations that make electrons heavier are left out."], "structure": {"cell": {"a": 7.54}, "sites": [["La", "4a", 0, 0, 0], ["Rh", "16e", 0.6235, 0.6235, 0.6235], ["Sn", "4c", 0.25, 0.25, 0.25]], "relaxed_in": "r²SCAN", "starting_structure": "a calculated one from the Alexandria database"}, "values": {"plasma_frequency_eV": 3.28, "rms_fermi_velocity_1e5_m_per_s": 2.95, "resistivity_times_mean_free_path_1e-16_ohm_m2": 15.6}, "ground_state": {"method": "r²SCAN", "program": "dft", "energy_above_hull_meV_per_atom": 137, "magnetic_order": "none"}, "notes_on_the_results": {"notes": ["On their own k-mesh, these sums have 0.84 states per eV and atom at the Fermi level."]}, "run_times": {"this_property": ["r²SCAN single point with band energies, 3 runs (6 atoms, 432 k-points): from 17 s (bands at 35 k-points) to 54 s (bands at 320 k-points) on 4 vCPUs (Intel Xeon), summing to 91 s.", "BoltzTraP2, band interpolation and Boltzmann transport, 2 runs (6 atoms, 5 bands): 5 s (35 irreducible k-points) and 6 s (73 irreducible k-points) on 4 vCPUs (AMD EPYC).", "Together these used 6.8 vCPU-minutes."]}}